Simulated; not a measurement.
{"material": "β-Al₀.₇₅Ga₁.₂₅O₃/β-AlIn₀.₂₅Ga₀.₇₅O₃ on β-Ga₂O₃(−201)", "family": "junctions of β-Ga₂O₃'s alloys", "design": {"substrate": "beta-Ga2O3", "face": "-201", "first": "beta-Al0.75Ga1.25O3", "second": "beta-AlIn0.25Ga0.75O3"}, "junction": "β-Al₀.₇₅Ga₁.₂₅O₃/β-AlIn₀.₂₅Ga₀.₇₅O₃ on β-Ga₂O₃(−201)", "structure": "β-gallia", "substrate": "β-Ga₂O₃", "face": "(−201)", "method": {"program": "dft", "version": "0.2.0 for most permittivities and relaxations of superlattices", "settings": "PAW at 520 eV. Each layer is relaxed in r²SCAN as a strained bulk crystal. Its band edges are those of a dielectric-dependent hybrid, which is PBE0 with its share of exact exchange set once to the inverse of the layer's electronic permittivity in r²SCAN. r²SCAN adds the shifts from a finer k-mesh and from spin–orbit coupling. The potentials at the atoms of an r²SCAN superlattice line up the two layers, whose middles are held while the interfaces relax, and the barriers are the mean of its two interfaces'."}, "check_against_measurements": {"summary": "The barrier for electrons was compared with 10 measured junctions of β-(Al,Ga)₂O₃ on β-Ga₂O₃ (Bhuiyan et al., 2020, 2021 and 2023; Wakabayashi et al., 2018), each a valence offset from photoemission plus measured gaps, with up to 52% Al, which was rounded to eighths. Its mean error was 0.07 eV in a value and 0.12 eV in a change between two junctions, but nine of the ten come from one laboratory and are uncertain by 0.15 to 0.2 eV, and four are on (100), which isn't offered here since its calculated value depends by up to 0.2 eV on where the alloy's cell is cut. The barrier for holes, on which the type of alignment rests, failed its check, and the face's effect, alloys with In or more Al, other substrates and the gaps are unchecked.", "properties": {"barrier for electrons": {"bar": "met", "least_change_taken_as_resolved": "0.2 eV"}}, "failed": {"barrier for holes": "an error in a change of 0.133 eV, against a bar of 0.06 and 0.125 for predicting no change"}}, "warnings": "An alloy is one small ordered cell, the interfaces are undoped, and the atoms don't vibrate. Whether a layer could be grown, or would relax its strain, separate or take another structure, is untested.", "definitions": "The barrier for electrons is the second layer's conduction edge less the first's, and that for holes is the first's valence edge less the second's. Of the four methods, the last is the result, and the only one that the check against measurements speaks of. The substrate only sets the lattice in the plane. Strain is positive under tension, against a lattice that in an alloy is interpolated linearly between calculated ones.", "barriers_from_the_first_layer_into_the_second_eV": {"r²SCAN": {"electrons": 0.089, "holes": -0.116}, "HSE06": {"electrons": 0.058, "holes": -0.106}, "dielectric-dependent hybrid": {"electrons": 0.073, "holes": -0.059}, "that hybrid with spin–orbit coupling": {"electrons": 0.074, "holes": -0.059}}, "calculated_alignment": "between straddling and staggered, as one barrier is under 0.1 eV", "layers": [{"material": "β-Al₀.₇₅Ga₁.₂₅O₃", "is_an_ordered_model_of_an_alloy": true, "strains_along_the_cell_vectors_in_the_plane_percent": [1.42, 1.6], "principal_strains_in_the_plane_percent": [1.42, 1.6], "strain_along_the_growth_percent": -1.12, "mean_bonds_A": {"Al–O": 1.952, "Ga–O": 2.003, "Ga–O in tetrahedra": 1.851}, "electronic_permittivity_r2scan": 3.48, "share_of_exact_exchange": 0.288, "orbitals_of_the_edges_r2scan": {"valence": {"O 2p": 0.984, "Ga 3d": 0.01}, "conduction": {"O 2s": 0.306, "O 2p": 0.051, "Al 3s": 0.138, "Ga 4s": 0.497, "Ga 4p": 0.007}}, "gap_eV": {"r²SCAN": 3.48, "HSE06": 4.606, "dielectric-dependent hybrid": 5.731, "that hybrid with spin–orbit coupling": 5.731}, "structure_before_relaxing_A": {"symbols": ["O", "O", "O", "O", "O", "O", "O", "O", "O", "O", "O", "O", "Al", "Al", "Al", "Ga", "Ga", "Ga", "Ga", "Ga"], "cell": [[14.736743, 0.0, 0.0], [0.0, 3.039, 0.0], [3.354943, 0.0, 4.591424]], "positions": [[3.277479, 0.0, 0.996339], [10.645851, 1.5195, 0.996339], [13.043268, 0.0, 1.010113], [5.674897, 1.5195, 1.010113], [8.198485, 0.0, 1.216727], [15.566856, 1.5195, 1.216727], [9.893202, 0.0, 3.374697], [2.52483, 1.5195, 3.374697], [5.048419, 0.0, 3.581311], [12.41679, 1.5195, 3.581311], [14.814208, 0.0, 3.595085], [7.445836, 1.5195, 3.595085], [5.030622, 0.0, 0.027549], [12.398994, 1.5195, 0.027549], [13.061064, 0.0, 4.563876], [5.692693, 1.5195, 4.563876], [14.70209, 0.0, 1.767698], [7.333718, 1.5195, 1.767698], [3.389597, 0.0, 2.823726], [10.757969, 1.5195, 2.823726]]}, "structure_after_relaxing_A": {"symbols": ["O", "O", "O", "O", "O", "O", "O", "O", "O", "O", "O", "O", "Al", "Al", "Al", "Ga", "Ga", "Ga", "Ga", "Ga"], "cell": [[14.736743, 0.0, 0.0], [0.0, 3.039, 0.0], [3.445136, 0.0, 4.581232]], "positions": [[3.366894, 0.0, 0.989491], [10.685802, 1.5195, 0.977762], [13.026165, -0.0, 0.95332], [5.727219, 1.5195, 0.944212], [8.285823, -0.0, 1.168453], [15.57376, 1.5195, 1.206812], [9.942238, 0.0, 3.404323], [2.515341, 1.5195, 3.410379], [5.099283, 0.0, 3.573707], [12.503908, 1.5195, 3.625281], [14.843493, 0.0, 3.618085], [7.559053, 1.5195, 3.590447], [5.052019, 0.0, 0.01432], [12.354915, 1.5195, 0.018298], [13.170861, 0.0, 4.571819], [5.798531, 1.5195, 4.563366], [14.681985, -0.0, 1.752213], [7.394393, 1.5195, 1.723624], [3.406225, 0.0, 2.856964], [10.83089, 1.5195, 2.849446]]}}, {"material": "β-AlIn₀.₂₅Ga₀.₇₅O₃", "is_an_ordered_model_of_an_alloy": true, "strains_along_the_cell_vectors_in_the_plane_percent": [0.11, 0.6], "principal_strains_in_the_plane_percent": [0.11, 0.6], "strain_along_the_growth_percent": -0.18, "mean_bonds_A": {"In–O": 2.132, "Al–O": 1.955, "Al–O in tetrahedra": 1.797, "Ga–O in tetrahedra": 1.841}, "electronic_permittivity_r2scan": 3.4, "share_of_exact_exchange": 0.294, "orbitals_of_the_edges_r2scan": {"valence": {"O 2p": 0.98, "Al 3p": 0.007}, "conduction": {"O 2s": 0.286, "O 2p": 0.09, "In 5s": 0.165, "Al 3s": 0.14, "Al 3p": 0.008, "Ga 4s": 0.296, "Ga 4p": 0.011}}, "gap_eV": {"r²SCAN": 3.452, "HSE06": 4.558, "dielectric-dependent hybrid": 5.746, "that hybrid with spin–orbit coupling": 5.746}, "structure_before_relaxing_A": {"symbols": ["O", "O", "O", "O", "O", "O", "O", "O", "O", "O", "O", "O", "In", "Al", "Al", "Al", "Al", "Ga", "Ga", "Ga"], "cell": [[14.736743, 0.0, 0.0], [0.0, 3.039, 0.0], [3.399113, 0.0, 4.64372]], "positions": [[3.287064, 0.0, 1.007687], [10.655436, 1.5195, 1.007687], [13.052986, 0.0, 1.021618], [5.684614, 1.5195, 1.021618], [8.21019, 0.0, 1.230586], [15.578561, 1.5195, 1.230586], [9.925667, 0.0, 3.413134], [2.557295, 1.5195, 3.413134], [5.082871, 0.0, 3.622101], [12.451243, 1.5195, 3.622101], [14.848792, 0.0, 3.636033], [7.480421, 1.5195, 3.636033], [5.030887, 0.0, 0.027862], [12.399259, 1.5195, 0.027862], [13.104969, 0.0, 4.615858], [5.736597, 1.5195, 4.615858], [14.719095, 0.0, 1.787832], [7.350723, 1.5195, 1.787832], [3.416761, 0.0, 2.855888], [10.785133, 1.5195, 2.855888]]}, "structure_after_relaxing_A": {"symbols": ["O", "O", "O", "O", "O", "O", "O", "O", "O", "O", "O", "O", "In", "Al", "Al", "Al", "Al", "Ga", "Ga", "Ga"], "cell": [[14.736743, 0.0, 0.0], [0.0, 3.039, 0.0], [3.457972, 0.0, 4.645334]], "positions": [[3.086415, -0.0, 1.039402], [10.767734, 1.5195, 0.932976], [13.088442, -0.0, 0.976015], [5.774013, 1.5195, 1.174379], [8.386043, 0.0, 1.196923], [15.463476, 1.5195, 1.257423], [10.16043, 0.0, 3.339848], [2.503892, 1.5195, 3.447463], [4.974859, -0.0, 3.753018], [12.619109, 1.5195, 3.677327], [14.897972, -0.0, 3.597919], [7.332486, 1.5195, 3.600368], [5.01572, -0.0, -0.014876], [12.409303, 1.5195, -0.00709], [13.279413, 0.0, 4.608712], [5.621607, 1.5195, 4.675388], [14.690687, -0.0, 1.784245], [7.488544, 1.5195, 1.744209], [3.359591, -0.0, 2.887664], [11.027418, 1.5195, 2.782024]]}}], "superlattice": {"thicknesses_A": {"β-Al₀.₇₅Ga₁.₂₅O₃": 13.7, "β-AlIn₀.₂₅Ga₀.₇₅O₃": 13.9}, "atoms_held": [1, 4, 7, 10, 13, 16, 19, 22, 25, 28, 31, 34, 37, 40, 43, 46, 49, 52, 55, 58, 61, 64, 67, 70, 73, 76, 79, 82, 85, 88, 91, 94, 97, 100, 103, 106, 109, 112, 115, 118], "structure_before_relaxing_A": {"symbols": ["O", "O", "O", "O", "O", "O", "O", "O", "O", "O", "O", "O", "O", "O", "O", "O", "O", "O", "O", "O", "O", "O", "O", "O", "O", "O", "O", "O", "O", "O", "O", "O", "O", "O", "O", "O", "Al", "Al", "Al", "Al", "Al", "Al", "Al", "Al", "Al", "Ga", "Ga", "Ga", "Ga", "Ga", "Ga", "Ga", "Ga", "Ga", "Ga", "Ga", "Ga", "Ga", "Ga", "Ga", "O", "O", "O", "O", "O", "O", "O", "O", "O", "O", "O", "O", "O", "O", "O", "O", "O", "O", "O", "O", "O", "O", "O", "O", "O", "O", "O", "O", "O", "O", "O", "O", "O", "O", "O", "O", "In", "In", "In", "Al", "Al", "Al", "Al", "Al", "Al", "Al", "Al", "Al", "Al", "Al", "Al", "Ga", "Ga", "Ga", "Ga", "Ga", "Ga", "Ga", "Ga", "Ga"], "cell": [[14.736743, 0.0, 0.0], [0.0, 3.039, 0.0], [5.972581, 0.0, 27.679698]], "positions": [[3.366894, 0.0, 0.989491], [6.81203, 0.0, 5.570723], [10.257166, 0.0, 10.151955], [10.685802, 1.5195, 0.977762], [14.130938, 1.5195, 5.558994], [2.839331, 1.5195, 10.140226], [13.026165, 0.0, 0.95332], [1.734558, 0.0, 5.534552], [5.179694, 0.0, 10.115784], [5.727219, 1.5195, 0.944212], [9.172355, 1.5195, 5.525444], [12.617491, 1.5195, 10.106676], [8.285823, 0.0, 1.168453], [11.730959, 0.0, 5.749685], [15.176095, 0.0, 10.330917], [0.837017, 1.5195, 1.206812], [4.282153, 1.5195, 5.788044], [7.727289, 1.5195, 10.369276], [9.942238, 0.0, 3.404323], [13.387374, 0.0, 7.985555], [16.83251, 0.0, 12.566787], [2.515341, 1.5195, 3.410379], [5.960477, 1.5195, 7.991611], [9.405613, 1.5195, 12.572843], [5.099283, 0.0, 3.573707], [8.544419, 0.0, 8.154939], [11.989555, 0.0, 12.736171], [12.503908, 1.5195, 3.625281], [15.949044, 1.5195, 8.206513], [4.657437, 1.5195, 12.787745], [14.843493, 0.0, 3.618085], [3.551886, 0.0, 8.199317], [6.997022, 0.0, 12.780549], [7.559053, 1.5195, 3.590447], [11.004189, 1.5195, 8.171679], [14.449325, 1.5195, 12.752911], [5.052019, 0.0, 0.01432], [8.497155, 0.0, 4.595552], [11.942291, 0.0, 9.176784], [12.354915, 1.5195, 0.018298], [1.063308, 1.5195, 4.59953], [4.508444, 1.5195, 9.180762], [13.170861, 0.0, 4.571819], [16.615997, 0.0, 9.153051], [5.32439, 0.0, 13.734283], [5.798531, 1.5195, 4.563366], [9.243667, 1.5195, 9.144598], [12.688803, 1.5195, 13.72583], [14.681985, 0.0, 1.752213], [3.390378, 0.0, 6.333445], [6.835514, 0.0, 10.914677], [7.394393, 1.5195, 1.723624], [10.839529, 1.5195, 6.304856], [14.284665, 1.5195, 10.886088], [3.406225, 0.0, 2.856964], [6.851361, 0.0, 7.438196], [10.296497, 0.0, 12.019428], [10.83089, 1.5195, 2.849446], [14.276026, 1.5195, 7.430678], [2.984419, 1.5195, 12.01191], [13.421823, 0.0, 14.783098], [16.879795, 0.0, 19.428432], [5.601024, 0.0, 24.073766], [6.366399, 1.5195, 14.676672], [9.824371, 1.5195, 19.322006], [13.282343, 1.5195, 23.96734], [8.687107, 0.0, 14.719711], [12.145079, 0.0, 19.365045], [15.603051, 0.0, 24.010379], [16.109421, 1.5195, 14.918075], [4.83065, 1.5195, 19.563409], [8.288622, 1.5195, 24.208743], [3.984708, 0.0, 14.940619], [7.44268, 0.0, 19.585953], [10.900652, 0.0, 24.231287], [11.062141, 1.5195, 15.001119], [14.520113, 1.5195, 19.646453], [17.978085, 1.5195, 24.291787], [5.759095, 0.0, 17.083544], [9.217067, 0.0, 21.728878], [12.675039, 0.0, 26.374212], [12.8393, 1.5195, 17.191159], [16.297272, 1.5195, 21.836493], [19.755244, 1.5195, 26.481827], [15.310267, 0.0, 17.496714], [18.768239, 0.0, 22.142048], [7.489468, 0.0, 26.787382], [8.217774, 1.5195, 17.421023], [11.675746, 1.5195, 22.066357], [15.133718, 1.5195, 26.711691], [10.496637, 0.0, 17.341615], [13.954609, 0.0, 21.986949], [17.412581, 0.0, 26.632283], [17.667894, 1.5195, 17.344064], [6.389123, 1.5195, 21.989398], [9.847095, 1.5195, 26.634732], [15.351128, 0.0, 13.72882], [4.072357, 0.0, 18.374154], [7.530329, 0.0, 23.019488], [8.007968, 1.5195, 13.736606], [11.46594, 1.5195, 18.38194], [14.923912, 1.5195, 23.027274], [8.878078, 0.0, 18.352408], [12.33605, 0.0, 22.997742], [15.794022, 0.0, 27.643076], [15.957015, 1.5195, 18.419084], [19.414987, 1.5195, 23.064418], [2.163635, 1.5195, 0.030054], [10.289352, 0.0, 15.527941], [13.747324, 0.0, 20.173275], [17.205296, 0.0, 24.818609], [17.823952, 1.5195, 15.487905], [6.545181, 1.5195, 20.133239], [10.003153, 1.5195, 24.778573], [13.694999, 0.0, 16.63136], [17.152971, 0.0, 21.276694], [5.8742, 0.0, 25.922028], [6.626083, 1.5195, 16.52572], [10.084055, 1.5195, 21.171054], [13.542027, 1.5195, 25.816388]]}, "structure_after_relaxing_A": {"symbols": ["O", "O", "O", "O", "O", "O", "O", "O", "O", "O", "O", "O", "O", "O", "O", "O", "O", "O", "O", "O", "O", "O", "O", "O", "O", "O", "O", "O", "O", "O", "O", "O", "O", "O", "O", "O", "Al", "Al", "Al", "Al", "Al", "Al", "Al", "Al", "Al", "Ga", "Ga", "Ga", "Ga", "Ga", "Ga", "Ga", "Ga", "Ga", "Ga", "Ga", "Ga", "Ga", "Ga", "Ga", "O", "O", "O", "O", "O", "O", "O", "O", "O", "O", "O", "O", "O", "O", "O", "O", "O", "O", "O", "O", "O", "O", "O", "O", "O", "O", "O", "O", "O", "O", "O", "O", "O", "O", "O", "O", "In", "In", "In", "Al", "Al", "Al", "Al", "Al", "Al", "Al", "Al", "Al", "Al", "Al", "Al", "Ga", "Ga", "Ga", "Ga", "Ga", "Ga", "Ga", "Ga", "Ga"], "cell": [[14.736743, 0.0, 0.0], [0.0, 3.039, 0.0], [5.972581, 0.0, 27.679698]], "positions": [[3.309558, -0.0, 0.94882], [6.81203, 0.0, 5.570723], [10.243467, -0.0, 10.138809], [10.681149, 1.5195, 0.937447], [14.130938, 1.5195, 5.558994], [2.853396, 1.5195, 10.096561], [13.02367, -0.0, 0.924416], [1.734558, 0.0, 5.534552], [5.167989, -0.0, 10.136561], [5.712638, 1.5195, 0.936272], [9.172355, 1.5195, 5.525444], [12.582325, 1.5195, 10.082246], [8.280599, -0.0, 1.143207], [11.730959, 0.0, 5.749685], [15.182918, 0.0, 10.348213], [0.879668, 1.5195, 1.170763], [4.282153, 1.5195, 5.788044], [7.714984, 1.5195, 10.357992], [9.937937, -0.0, 3.387056], [13.387374, 0.0, 7.985555], [17.074657, 0.0, 12.483353], [2.514856, 1.5195, 3.407707], [5.960477, 1.5195, 7.991611], [9.388675, 1.5195, 12.551462], [5.081547, -0.0, 3.560508], [8.544419, 0.0, 8.154939], [11.88363, -0.0, 12.799228], [12.489227, 1.5195, 3.619137], [15.949044, 1.5195, 8.206513], [4.79356, 1.5195, 12.807102], [14.838541, -0.0, 3.595384], [3.551886, 0.0, 8.199317], [7.072358, 0.0, 12.791763], [7.55269, 1.5195, 3.58058], [11.004189, 1.5195, 8.171679], [14.242742, 1.5195, 12.675687], [5.02102, -0.0, 0.013459], [8.497155, 0.0, 4.595552], [11.920304, -0.0, 9.150564], [12.343055, 1.5195, -0.024001], [1.063308, 1.5195, 4.59953], [4.508904, 1.5195, 9.151887], [13.165763, -0.0, 4.549845], [16.615997, 0.0, 9.153051], [5.428796, 0.0, 13.7629], [5.788452, 1.5195, 4.543834], [9.243667, 1.5195, 9.144598], [12.521726, 1.5195, 13.808295], [14.702119, 0.0, 1.707707], [3.390378, 0.0, 6.333445], [6.838822, 0.0, 10.93348], [7.391759, 1.5195, 1.70539], [10.839529, 1.5195, 6.304856], [14.244506, 1.5195, 10.824324], [3.387186, -0.0, 2.820592], [6.851361, 0.0, 7.438196], [10.25422, -0.0, 11.998531], [10.824662, 1.5195, 2.816295], [14.276026, 1.5195, 7.430678], [3.190218, 1.5195, 11.926821], [13.472954, 0.0, 14.822783], [16.879795, 0.0, 19.428432], [5.614883, 0.0, 24.088373], [6.370382, 1.5195, 14.721322], [9.824371, 1.5195, 19.322006], [13.268452, 1.5195, 24.014063], [8.687182, 0.0, 14.752743], [12.145079, 0.0, 19.365045], [15.614979, 0.0, 23.991115], [16.108084, 1.5195, 14.918984], [4.83065, 1.5195, 19.563409], [8.331288, 1.5195, 24.232018], [3.987259, 0.0, 14.969984], [7.44268, 0.0, 19.585953], [10.901008, 0.0, 24.212767], [11.017864, 1.5195, 15.047087], [14.520113, 1.5195, 19.646453], [17.986624, 1.5195, 24.301568], [5.76809, 0.0, 17.110197], [9.217067, 0.0, 21.728878], [12.441237, -0.0, 26.468194], [12.839561, 1.5195, 17.194453], [16.297272, 1.5195, 21.836493], [19.770395, 1.5195, 26.506649], [15.326304, 0.0, 17.509616], [18.768239, 0.0, 22.142048], [7.594672, 0.0, 26.727916], [8.23708, 1.5195, 17.425173], [11.675746, 1.5195, 22.066357], [15.004548, 1.5195, 26.693508], [10.503909, 0.0, 17.368201], [13.954609, 0.0, 21.986949], [17.341829, -0.0, 26.625583], [17.667691, 1.5195, 17.35224], [6.389123, 1.5195, 21.989398], [10.03981, 1.5195, 26.703707], [15.36646, 0.0, 13.714696], [4.072357, 0.0, 18.374154], [7.548465, 0.0, 23.04634], [8.021734, 1.5195, 13.782095], [11.46594, 1.5195, 18.38194], [14.925207, 1.5195, 23.054706], [8.884442, 0.0, 18.376403], [12.33605, 0.0, 22.997742], [15.690366, -0.0, 27.62107], [15.967178, 1.5195, 18.43636], [19.414987, 1.5195, 23.064418], [2.326153, 1.5195, -0.053267], [10.267003, -0.0, 15.577229], [13.747324, 0.0, 20.173275], [17.199274, -0.0, 24.80621], [17.814276, 1.5195, 15.500403], [6.545181, 1.5195, 20.133239], [10.050011, 1.5195, 24.830108], [13.71234, 0.0, 16.668372], [17.152971, 0.0, 21.276694], [5.912169, 0.0, 25.944193], [6.632631, 1.5195, 16.562796], [10.084055, 1.5195, 21.171054], [13.344008, 1.5195, 25.900233]]}}, "run_times": ["r²SCAN relaxation of a strained layer in the DFT code (20 atoms): 46 s on 16 vCPUs (Intel Xeon).", "r²SCAN bands and permittivity of a strained layer in the DFT code (20 atoms): 166 s on 16 vCPUs (AMD EPYC).", "r²SCAN, HSE06, dielectric-dependent hybrid and spin–orbit levels of a strained layer in the DFT code (20 atoms): 38 s on 16 vCPUs (AMD EPYC).", "r²SCAN relaxation of a strained layer in the DFT code (20 atoms): 40 s on 16 vCPUs (AMD EPYC).", "r²SCAN bands and permittivity of a strained layer in the DFT code (20 atoms): 39 s on 16 vCPUs (AMD EPYC).", "r²SCAN, HSE06, dielectric-dependent hybrid and spin–orbit levels of a strained layer in the DFT code (20 atoms): 39 s on 16 vCPUs (AMD EPYC).", "r²SCAN relaxation of the superlattice (120 atoms): 90 s on 16 vCPUs (Intel Xeon)."]}